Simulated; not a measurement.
{"formula": "Hf2Ru3Sb2", "space_group": "R3m", "property": "relaxed structure and formation energy", "method": {"name": "r²SCAN", "program": "dft", "known_error": "On compounds other than oxides and halides in our tests, it missed measured formation enthalpies by 0.06 eV per atom and volumes by 1.6% on average. Its competing phases and elements may have used one too. Put on one zero, their energies agreed within 0.13 meV per atom in nine of ten, but about one magnetic run in fifty ended in another state."}, "notes": ["A learned potential took the relaxation's first steps, and DFT finished it. No distortion of lower symmetry was looked for, except any that an order of spins or orbitals brings, so the crystal may be unstable against one.", "The values with spin–orbit coupling rest on a further run, with no atom moved. All the others leave it out.", "The hull is built from a list of measured and predicted phases of these elements, in the same method. Most of those were relaxed by a learned potential and then loosely by DFT, which in a few left the potential's cell as it was.", "In our tests the cohesive energies of 22 transition metals missed by 0.4 eV per atom on average, and a compound carries its elements' errors in proportion.", "A label such as Hf1 counts that element's sites, in the structure's order.", "The formation energy is relative to hcp Hf, hcp Ru and rhombohedral Sb.", "Our list of phases has no other structure of this formula, so none was compared."], "caution": "Some of these results are doubtful; see the notes after them.", "values": {"formation_energy_eV_per_atom": -0.672, "energy_above_hull_meV_per_atom": 0, "cohesive_energy_eV_per_atom": 5.92, "band_gap_eV": 0.71, "gap_is_direct": false, "least_direct_gap_eV": 0.92, "density_g_per_cm3": 11.85, "volume_Å3_per_atom": 18.1, "magnetic_order": "none", "formation_energy_with_spin_orbit_eV_per_atom": -0.669, "band_gap_with_spin_orbit_eV": 0.68, "least_direct_gap_with_spin_orbit_eV": 0.89, "dimensions_of_bonding": 3, "is_polar": true, "nearest_neighbours_Å": {"Ru–Sb": 2.69, "Hf–Ru": 2.7}, "neighbours": {"Hf1": "5 Ru (1 at 2.72, 1 at 2.77 and 3 at 2.79 Å) and 6 Sb (3 at 3.08 and 3 at 3.14 Å)", "Hf2": "7 Ru (3 at 2.70, 1 at 2.76 and 3 at 2.78 Å) and 6 Sb (3 at 3.16 and 3 at 3.28 Å)", "Ru1": "4 Hf (3 at 2.70 and 1 at 2.72 Å), 4 Sb (1 at 2.78 and 3 at 2.79 Å) and 3 Ru at 3.15 Å", "Ru2": "4 Sb (3 at 2.69 and 1 at 2.72 Å), 4 Hf (1 at 2.76 and 3 at 2.79 Å) and 3 Ru at 3.11 Å", "Ru3": "4 Sb (3 at 2.77 and 1 at 2.84 Å), 4 Hf (1 at 2.77 and 3 at 2.78 Å) and 6 Ru (3 at 3.11 and 3 at 3.15 Å)", "Sb1": "7 Ru (3 at 2.69, 3 at 2.77 and 1 at 2.78 Å) and 6 Hf (3 at 3.14 and 3 at 3.28 Å)", "Sb2": "5 Ru (1 at 2.72, 3 at 2.79 and 1 at 2.84 Å) and 6 Hf (3 at 3.08 and 3 at 3.16 Å)"}, "lowest_mixture_of_other_formulas": [{"formula": "HfRu", "space_group": "Pm-3m", "share_of_atoms": 0.571, "formation_energy_eV_per_atom": -0.864, "structure_is_from": "the Materials Project"}, {"formula": "RuSb2", "space_group": "Pnnm", "share_of_atoms": 0.429, "formation_energy_eV_per_atom": -0.286, "structure_is_from": "the Materials Project"}], "energy_above_that_mixture_meV_per_atom": -56}, "structure": {"cell": {"a": 4.481, "c": 21.853}, "sites": [["Hf", "3a", 0, 0, 0], ["Hf", "3a", 0, 0, 0.4928], ["Ru", "3a", 0, 0, 0.1245], ["Ru", "3a", 0, 0, 0.6189], ["Ru", "3a", 0, 0, 0.8731], ["Sb", "3a", 0, 0, 0.2517], ["Sb", "3a", 0, 0, 0.7433]], "relaxed_in": "r²SCAN", "before_relaxation": {"source": "a calculated one from the Open Quantum Materials Database", "space_group": "R3m", "cell": {"a": 4.505, "c": 21.896}, "sites": [["Hf", "3a", 0, 0, 0], ["Hf", "3a", 0, 0, 0.4929], ["Ru", "3a", 0, 0, 0.1246], ["Ru", "3a", 0, 0, 0.6186], ["Ru", "3a", 0, 0, 0.8726], ["Sb", "3a", 0, 0, 0.2519], ["Sb", "3a", 0, 0, 0.7433]]}}, "notes_on_the_results": {"notes": ["The relaxed crystal is itself among the listed phases, one from OQMD.", "No moments survive from a start with parallel spins.", "The band gap is indirect, from Γ to a point near k = (0.23, 0.38, 1). The least direct gap lies at a point near k = (0, 0.02, 0.01). Here k is in the reciprocal axes of the conventional cell.", "Without spin–orbit coupling, a narrow gap in r²SCAN of a compound of Sb, Te, Hg or Tl can be too wide as well as too narrow."]}, "run_times": {"relaxation_and_ground_state": ["The learned potential PET-MAD, first guess at the structure, which DFT may not use (7 atoms): 11 s on 4 vCPUs (AMD EPYC).", "r²SCAN single point, 4 runs (7 atoms): from 5 s (108 k-points) to 18 s (392 k-points) on 4 vCPUs (AMD EPYC), summing to 42 s.", "r²SCAN relaxation (7 atoms, 196 k-points, 6 steps): 13 s on 4 vCPUs (AMD EPYC).", "r²SCAN single point with band energies, 5 runs (7 atoms, 196 k-points): from 12 s (bands at 15 k-points) to 21 s (bands at 99 k-points) on 4 vCPUs (AMD EPYC), summing to 72 s.", "r²SCAN+SOC single point with band energies (7 atoms, 108 k-points, bands at 12 k-points): 15 s on 4 vCPUs (AMD EPYC).", "Together these used 10 vCPU-minutes."]}}